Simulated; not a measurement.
{"formula": "CeCr6S8", "space_group": "R-3", "property": "relaxed structure and formation energy", "method": {"name": "r²SCAN", "program": "dft", "known_error": "On magnetic metals in our tests, it missed measured formation enthalpies by 0.08 eV per atom and volumes by 2% on average. Its competing phases and elements may have used any of our builds. Put on one zero, their energies agreed within 0.13 meV per atom in nine of ten, but about one magnetic run in fifty ended in another state."}, "notes": ["A learned potential took the relaxation's first steps, and DFT finished it. No distortion of lower symmetry was looked for, except any that an order of spins or orbitals brings, so the crystal may be unstable against one.", "The hull is built from a list of measured and predicted phases of these elements, in the same method. Most of those were relaxed by a learned potential and then loosely by DFT, which in a few left the potential's cell as it was.", "In our tests the cohesive energies of 22 transition metals missed by 0.4 eV per atom on average, and a compound carries its elements' errors in proportion.", "A label such as S1 counts that element's sites, in the structure's order.", "The formation energy is relative to fcc Ce, antiferromagnetic bcc Cr and orthorhombic S₈.", "Our list of phases has no other structure of this formula, so none was compared.", "r²SCAN leaves the 4f electron of trivalent Ce at the Fermi level, which can make an insulator a metal. A partly filled 4f shell has several states in r²SCAN, and a calculation can end in one that is up to 0.1 eV per atom above the lowest.", "r²SCAN can give a metal moments that are too large, or that the real one lacks, and can choose the wrong order.", "r²SCAN's large moments on Cr made several metals' volumes over 5% too large in our tests.", "The moment on Ce is the spin alone, without the orbital moment, which opposes the spin and is usually larger.", "r²SCAN puts the magnetic metals Cr, Fe and Co too low in energy beside many of their compounds, so this crystal's energy above the hull may be too high."], "caution": "Some of these results are doubtful; see the notes after them.", "structure": {"cell": {"a": 9.181, "c": 11.348}, "sites": [["Ce", "3a", 0, 0, 0], ["Cr", "18f", 0.0219, 0.194, 0.3932], ["S", "6c", 0, 0, 0.2502], ["S", "18f", 0.0147, 0.3904, 0.2506]], "relaxed_in": "r²SCAN", "before_relaxation": {"source": "a guess, made by putting other elements into another crystal's structure, and relaxing or resizing it with learned potentials", "space_group": "R-3", "cell": {"a": 8.734, "c": 11.104}, "sites": [["Ce", "3a", 0, 0, 0], ["Cr", "18f", 0.011, 0.1721, 0.4027], ["S", "6c", 0, 0, 0.2496], ["S", "18f", 0.0111, 0.375, 0.2508]]}}, "values": {"formation_energy_eV_per_atom": -1.138, "energy_above_hull_meV_per_atom": 41, "cohesive_energy_eV_per_atom": 4.37, "band_gap_eV": 0.0, "states_at_fermi_level_per_eV_per_atom": 0.2, "unenhanced_sommerfeld_coefficient_mJ_per_K2_per_mol_of_atoms": 0.47, "density_g_per_cm3": 4.26, "volume_Å3_per_atom": 18.41, "magnetic_order": "antiferromagnetic", "kind_of_order_is_decided_in_this_method": true, "net_moment_μB_per_formula_unit": 0.0, "dimensions_of_bonding": 3, "is_polar": false, "nearest_neighbours_Å": {"Cr–S": 2.34, "Ce–S": 2.84}, "neighbours": {"Ce": "8 S (2 at 2.84 and 6 at 3.11 Å) [CeS₈ cube]", "Cr": "5 S at 2.34 to 2.45 Å and 5 Cr (2 at 2.93, 1 at 2.94 and 2 at 2.95 Å) [CrS₅ square pyramid]", "S1": "3 Cr at 2.34 Å and 1 Ce at 2.84 Å", "S2": "4 Cr (1 at 2.38, 1 at 2.41 and 2 at 2.45 Å) and 1 Ce at 3.11 Å"}, "lowest_mixture_of_other_formulas": [{"formula": "Cr5S6", "space_group": "P-31c", "share_of_atoms": 0.794, "formation_energy_eV_per_atom": -0.976, "structure_is_from": "the Materials Project"}, {"formula": "Ce2S3", "space_group": "Pnma", "share_of_atoms": 0.167, "formation_energy_eV_per_atom": -2.422, "structure_is_from": "the Materials Project"}, {"formula": "Cr", "share_of_atoms": 0.039}], "energy_above_that_mixture_meV_per_atom": 41}, "notes_on_the_results": {"notes": ["The states at the Fermi level are averaged over about 0.1 eV. Its bands overlap so little that this average may be what gives it most of them, so they and the Sommerfeld coefficient are only rough.", "Through its 8 S, Ce shares edges with 6 Cr, and corners with 18 Cr. Through its 5 S, Cr shares edges with 1 Ce and 5 Cr, and corners with 3 Ce and 4 Cr (Cr–S–Cr 124 to 135°).", "In its magnetic order, a distortion strains the crystal by up to 1.2% and shifts atoms by up to 0.08 Å, which is averaged out in the structure that is given. Before that averaging, 2/3 of Cr has 5 S at 2.34 to 2.45 Å and 1/3 has 5 S at 2.34 to 2.49 Å; Ce has 8 S at 2.84 to 3.13 Å.", "Any gap is under 0.05 eV, as the valence and conduction bands touch or nearly do.", "Its bands, in r²SCAN, touch or overlap only slightly, and that functional can close a real gap."]}, "run_times": {"relaxation_and_ground_state": ["The learned potential PET-OMat, first guess at the structure, which DFT may not use (15 atoms): 13 s on 4 vCPUs (AMD EPYC).", "r²SCAN single point, 2 runs (15 atoms, spin-polarised): 43 s (81 k-points, light settings) and 5.2 min (54 k-points) on 4 vCPUs.", "r²SCAN single point, 20 runs (spin-polarised): from 27 s (15 atoms, 6×6×6 k-mesh, light settings) to 7.8 min (15 atoms, 196 k-points, light settings) on 16 vCPUs, summing to 48 min.", "r²SCAN relaxation, 8 runs (15 atoms, spin-polarised): from 1.8 min to 7.4 min (both of those: 128 k-points, 8 steps) on 16 vCPUs, summing to 25 min.", "r²SCAN single point (15 atoms, 196 k-points, light settings): 12 s on 4 vCPUs (AMD EPYC).", "r²SCAN single point, 30 runs (spin-polarised): from 10 s (15 atoms, 81 k-points, light settings) to 7.2 min (30 atoms, 216 k-points) on 16 vCPUs, summing to 51 min.", "r²SCAN relaxation, 9 runs (spin-polarised): from 71 s (30 atoms, 72 k-points, 5 steps) to 3.5 min (30 atoms, 40 k-points, 10 steps) on 16 vCPUs (AMD EPYC), summing to 18 min.", "r²SCAN relaxation, with its SCF unconverged (15 atoms, 128 k-points, spin-polarised): 77 s on 16 vCPUs (AMD EPYC).", "r²SCAN single point with band energies, 3 runs (30 atoms, 6×6×6 k-mesh, spin-polarised): from 3.8 min (bands at 30 k-points) to 5.0 min (bands at 229 k-points) on 16 vCPUs (AMD EPYC), summing to 13 min.", "Together these used 42 vCPU-hours."]}}